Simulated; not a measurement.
{"formula": "TiO2", "space_group": "P4_2/mnm", "property": "the elastic constants, and the bulk, shear and Young's moduli", "method": {"name": "small strains, starting from the crystal as relaxed in revPBE", "program": "our DFT code", "run_in": "revPBE", "as_run": ["Our DFT code strained the relaxed crystal, in revPBE."], "by_quantity": ["bulk modulus: revPBE, Hill's mean"], "in_general": "The cell is strained slightly along each independent direction, its atoms are relaxed, and the elastic constants are read from the stresses, in the ground state's own method and magnetic order. The moduli are Hill's means for a dense polycrystal at 0 K. They say how a perfect crystal gives at first, and nothing of when it yields or breaks. Our DFT code, VASP or ABINIT gives the forces and stresses, and our own scripts fit the constants to them. Outside our DFT code they also relax the atoms, and they correct VASP's stress for its cutoff."}, "notes": ["Our DFT code strained the relaxed crystal, in revPBE."], "values": {"bulk_modulus_in_GPa": 194, "shear_modulus_in_GPa": 107, "Young's_modulus_in_GPa": 271}, "structure": {"cell": {"a": 4.676, "c": 2.975}, "sites": [["Ti", "2a", 0, 0, 0], ["O", "4f", 0.3057, 0.3057, 0]], "relaxed_in": "revPBE", "starting_structure": "a measured one from the Crystallography Open Database"}, "notes_on_the_results": {"notes": ["Elastic constants in GPa (atoms relaxed under strains of about 1%, x along a and y in the plane of a and b): C₁₁ = 243, C₁₂ = 151, C₁₃ = 139, C₃₃ = 458, C₄₄ = 112, C₆₆ = 201.", "A polycrystal, by Hill's mean: bulk modulus 194 GPa, shear modulus 107 GPa, Young's modulus 271 GPa, Poisson's ratio 0.27."]}, "run_times": {"this_calculation": ["Our DFT code, revPBE relaxation in a fixed cell for the elastic constants, 4 runs (6 atoms, 252 k-points): from 3 s to 6 s (both of those: 3 steps) on 4 vCPUs (AMD EPYC), summing to 18 s."]}}